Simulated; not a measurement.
{"formula": "Rh3Ir2Pd", "space_group": "P4/mmm", "property": "orbital make-up of the electronic states", "method": {"name": "r²SCAN, with Löwdin's projections of the states", "program": "our DFT code", "known_error": "In our tests on 61 crystals, our DFT code and VASP agreed within 0.05 eV on a centre and 1 point on a share nine times in ten, but another choice of orbitals often changes a share by 10 to 60% of itself, and typically moves a centre by 0.1 eV, or by 0.3 for an early metal's d and 0.7 for a metal's p."}, "notes": ["Our DFT code projects the states on free atoms' orbitals, made orthogonal by Löwdin's method, and our own script averages over energy, so counts and shares are approximate.", "A shell's centre is the mean energy of the middle 80% of its filled states, over all its element's atoms, and its marks are the means around their 10% and 90% points. Its count includes its share of the bonds, so a formally empty shell has one too.", "Energies are from the Fermi level, and states are counted down to −12 eV. A shell may have gaps between its marks, so its centre is a mean and needn't be a level. Weight in a distant band can pull a mark far out, and the centre too.", "Densities of states are of both spins, and are converged to about 5%, except beside narrow peaks and in dips. Those at the Fermi level are averaged over about 0.1 eV, so beside a steep edge they take in its tail.", "The rest of the states lies in shells that aren't named, such as most elements' outer s, or in no orbital, as between the atoms. Most metals' empty p shells aren't projected on, so their neighbours' counts and shares take in part of that weight.", "These states are calculated without spin–orbit coupling, which would split Ir 5d."], "structure": {"cell": {"a": 2.707, "c": 11.53}, "sites": [["Rh", "1a", 0, 0, 0], ["Rh", "2g", 0, 0, 0.3265], ["Ir", "2h", 0.5, 0.5, 0.1671], ["Pd", "1d", 0.5, 0.5, 0.5]], "relaxed_in": "r²SCAN", "starting_structure": "a calculated one from the Alexandria database"}, "values": {"filled_shells": {"Rh 4d": {"electrons_per_atom": 8.1, "centre_eV": -3.15, "lower_mark_eV": -5.9, "upper_mark_eV": -0.7}, "Ir 5d": {"electrons_per_atom": 7.8, "centre_eV": -3.87, "lower_mark_eV": -6.4, "upper_mark_eV": -0.9}, "Pd 4d": {"electrons_per_atom": 9.2, "centre_eV": -3.1, "lower_mark_eV": -5.1, "upper_mark_eV": -0.9}}, "states_at_the_fermi_level_per_eV_per_atom": 1.23, "mean_states_per_eV_per_atom_in_ranges_from_the_fermi_level": {"−1.5 to 0 eV": 1.15, "−0.3 to 0 eV": 1.09, "0 to 0.3 eV": 1.32, "0 to 1.5 eV": 0.98}, "shares_at_the_fermi_level_percent": {"Rh 4d": 50, "Ir 5d": 30, "Pd 4d": 14, "the rest": 5}, "states_at_the_fermi_level_per_eV_per_atom_of_its_element": {"Rh 4d": 1.24, "Ir 5d": 1.12, "Pd 4d": 1.07}}, "ground_state": {"method": "r²SCAN", "program": "our DFT code", "energy_above_hull_meV_per_atom": 31, "magnetic_order": "none"}, "notes_on_the_results": {"notes": ["Within 1.5 eV of the Fermi level the density of states, per eV and atom and averaged over about 0.1 eV, is highest (1.61) at +0.35 eV. Within 1.5 eV of the Fermi level it is lowest (0.28) at the upper end of that range."]}, "run_times": {"this_property": ["Our DFT code, r²SCAN single point with density of states (6 atoms, 507 k-points, 3,456-point k-mesh for the density of states): 36 s on 4 vCPUs (AMD EPYC)."]}}